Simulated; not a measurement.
{"formula": "C12H8CuN4S2", "space_group": "C2/c", "property": "electric field gradients and quadrupole couplings", "method": {"name": "r²SCAN+rVV10", "program": "dft", "known_error": "In our tests on 74 crystals, none a known magnet or with a U, 83 quadrupole couplings lay typically 10% from the measured ones, but small ones can be far off, and in four salts with nearly degenerate d orbitals Fe's Mössbauer splittings were mostly 1.6 to 3 times too large."}, "notes": ["The gradients are for atoms at rest. Vzz is the tensor's principal value of largest size. A coupling is the size of eQVzz/h, for the isotope's tabulated quadrupole moment Q (Stone, IAEA, INDC(NDS)-0833, 2021). A site's number counts its element's sites in the structure's order.", "The gradients are those of the magnetic state, whose order, uneven filling of the orbitals or slight distortion can give a site a gradient or an asymmetry that the structure's symmetry forbids. Where it makes a site's atoms differ, the largest is given. An NQR line leaves out the hyperfine field of that order, which would split it.", "Our tests had no ²H, and no ¹⁴N in a molecule. Where water or a CH₃, NH₃ or NH₄ group turns, a measured coupling is an average, and can be far smaller.", "The remaining notes are on the crystal's structure and ground state.", "Without a U, the gap in r²SCAN+rVV10 of a compound with moments on an open d shell can be several times too narrow.", "r²SCAN+rVV10 can choose the wrong magnetic order, or give one to a crystal that really has none."], "caution": "Some of these results are doubtful; see the notes after them.", "values": {"sites": {"Cu": {"Vzz_1e21_V_per_m2": -8.1, "asymmetry": 0.03, "Vzz_axis": "at 76° to its shortest bond (to N)", "isotope": "63Cu", "quadrupole_coupling_size_MHz": 43.1, "highest_NQR_line_MHz": 21.6}, "C1": {"Vzz_1e21_V_per_m2": -2.38, "asymmetry": 0.92}, "C2": {"Vzz_1e21_V_per_m2": 3.14, "asymmetry": 0.08}, "C3": {"Vzz_1e21_V_per_m2": 4.22, "asymmetry": 0.09}, "C4": {"Vzz_1e21_V_per_m2": 3.13, "asymmetry": 0.19}, "C5": {"Vzz_1e21_V_per_m2": -3.21, "asymmetry": 0.04}, "C6": {"Vzz_1e21_V_per_m2": 3.14, "asymmetry": 0.96}, "N1": {"Vzz_1e21_V_per_m2": -1.68, "asymmetry": 0.23, "isotope": "14N", "quadrupole_coupling_size_MHz": 0.831, "highest_NQR_line_MHz": 0.671}, "N2": {"Vzz_1e21_V_per_m2": -5.14, "asymmetry": 0.04, "isotope": "14N", "quadrupole_coupling_size_MHz": 2.54, "highest_NQR_line_MHz": 1.93}, "H1": {"Vzz_1e21_V_per_m2": 2.82, "asymmetry": 0.04, "isotope": "2H", "quadrupole_coupling_size_MHz": 0.195, "highest_NQR_line_MHz": 0.148}, "H2": {"Vzz_1e21_V_per_m2": 2.83, "asymmetry": 0.04, "isotope": "2H", "quadrupole_coupling_size_MHz": 0.196, "highest_NQR_line_MHz": 0.149}, "H3": {"Vzz_1e21_V_per_m2": 2.86, "asymmetry": 0.06, "isotope": "2H", "quadrupole_coupling_size_MHz": 0.198, "highest_NQR_line_MHz": 0.152}, "H4": {"Vzz_1e21_V_per_m2": 2.77, "asymmetry": 0.06, "isotope": "2H", "quadrupole_coupling_size_MHz": 0.191, "highest_NQR_line_MHz": 0.146}, "S": {"Vzz_1e21_V_per_m2": 20.6, "asymmetry": 0.06, "isotope": "33S", "quadrupole_coupling_size_MHz": 34.5, "highest_NQR_line_MHz": 17.3}}}, "structure": {"cell": {"a": 7.904, "b": 15.323, "c": 10.249, "beta": 93.5}, "sites": [["Cu", "4e", 0, 0.1033, 0.25], ["C", "8f", 0.0863, 0.2821, 0.2798], ["C", "8f", 0.0895, 0.2334, 0.6131], ["C", "8f", 0.1582, 0.1508, 0.6337], ["C", "8f", 0.1777, 0.3572, 0.3124], ["C", "8f", 0.1954, 0.0272, 0.9325], ["C", "8f", 0.1883, 0.3057, 0.646], ["N", "8f", 0.1325, 0.0201, 0.3533], ["N", "8f", 0.1532, 0.2021, 0.3021], ["H", "8f", 0.0386, 0.2419, 0.9289], ["H", "8f", 0.0852, 0.0929, 0.6088], ["H", "8f", 0.1226, 0.4212, 0.2961], ["H", "8f", 0.1419, 0.3716, 0.6305], ["S", "8f", 0.2212, 0.4064, 0.9592]], "relaxed_in": "r²SCAN+rVV10", "starting_structure": "a measured one from the Crystallography Open Database"}, "ground_state": {"method": "r²SCAN+rVV10", "program": "dft", "energy_above_hull_meV_per_atom": 237, "magnetic_order": "ferromagnetic", "kind_of_order_is_decided_in_this_method": false}, "notes_on_the_results": {"notes": ["By Löwdin's projections, Cu's d orbitals hold 9.28 electrons, and dxy + dx²−y² − (dxz + dyz)/2 − dz² is −0.57, with z along the axis of Vzz. These counts move charge from anions to cations, so they compare only between sites with like neighbours, and to about 0.03 electron. A positive imbalance makes Vzz more positive, but uneven p orbitals, which aren't counted, often outweigh it.", "Where the asymmetry is near 1, Vzz's sign and axis say little.", "The remaining notes are on the crystal's structure and ground state.", "Its volume ends 6% smaller than in the measured structure from which it began. The calculation leaves out thermal and zero-point expansion.", "The magnetic order is undecided, since the lowest states are too close to rank with confidence."]}, "run_times": {"this_property": ["r²SCAN+rVV10 single point with electric field gradients (54 atoms, 72 k-points, spin-polarised): 66 s on 16 vCPUs (AMD EPYC).", "r²SCAN+rVV10 single point (54 atoms, 72 k-points, spin-polarised): 1.8 min on 16 vCPUs (AMD EPYC).", "Together these used 46 vCPU-minutes."]}}